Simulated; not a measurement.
{"formula": "La2NiGaO6", "space_group": "P2_1/c", "property": "orbital make-up of the electronic states", "method": {"name": "r²SCAN+U (U = 2.4 eV on Ni), with Löwdin's projections of the states", "program": "our DFT code", "known_error": "In our tests on eleven compounds of Cr to Ni, VASP's U, which acts on other orbitals than our DFT code's, gave the d states 1 to 9 points more of the valence edge, in one made the lowest empty state another band's, and moved the d states' centre up by up to 0.4 eV and the anion's p down by up to 0.6 in the five where those were compared, while another choice of orbitals often changes a share by 10 to 60% of itself."}, "notes": ["Our DFT code projects the states on free atoms' orbitals, made orthogonal by Löwdin's method, and our own script averages over energy, so counts and shares are approximate.", "A shell's centre is the mean energy of the middle 80% of its filled states, over all its element's atoms, and its marks are the means around their 10% and 90% points. Its count includes its share of the bonds, so a formally empty shell has one too.", "What a shell has below the lowest energy that is counted, as in the 2s bands of N, O and F, is left out, so its count can be short.", "Energies are from the valence-band top, and states are counted down to −12 eV, or −17 for Ga 4s. A shell may have gaps between its marks, so its centre is a mean and needn't be a level. Weight in a distant band can pull a mark far out, and the centre too.", "The U lowers the filled states of the shell that it acts on and raises the empty ones, so these figures depend on its size.", "The shares of the highest filled and the lowest empty state are means over any states that are degenerate with them. Those within 0.3 eV can differ, since a flatter band nearby can outweigh that state.", "The rest of the states lies in shells that aren't named, such as most elements' outer s, or in no orbital, as between the atoms. Most metals' empty p shells aren't projected on, so their neighbours' counts and shares take in part of that weight.", "The d shell of La is wide enough to take in part of the neighbours' states, so its weight in the filled states can be too high.", "The f shell of La is empty in the free atom, so its count is mixed in from other states, and its weight in the filled states depends much on the projection.", "The remaining notes are on the crystal's structure and ground state.", "In our tests on oxides, the gap in r²SCAN with a U missed measured ones by 0.5 eV on average, and was about as often too wide as too narrow.", "r²SCAN+U can choose the wrong magnetic order, or give one to a crystal that really has none."], "caution": "The crystal's structure or ground state is in some doubt; see the notes after the results.", "structure": {"cell": {"a": 5.463, "b": 5.41, "c": 9.51, "beta": 123.74}, "sites": [["La", "4e", 0.2416, 0.0173, 0.7476], ["Ni", "2a", 0, 0, 0], ["Ga", "2d", 0.5, 0, 0.5], ["O", "4e", 0.1869, 0.2346, 0.4629], ["O", "4e", 0.225, 0.7259, 0.4619], ["O", "4e", 0.3274, 0.0046, 0.2606]], "relaxed_in": "r²SCAN+U (U = 2.4 eV on Ni)", "starting_structure": "a calculated one from the Alexandria database"}, "values": {"filled_shells": {"La 5d": {"electrons_per_atom": 1.1, "centre_eV": -3.14, "lower_mark_eV": -5.3, "upper_mark_eV": -1.5}, "La 4f": {"electrons_per_atom": 0.2, "centre_eV": -2.29, "lower_mark_eV": -4.7, "upper_mark_eV": -1.2}, "Ni 3d": {"electrons_per_atom": 8.0, "centre_eV": -3.73, "lower_mark_eV": -5.5, "upper_mark_eV": -1.4}, "Ga 4s": {"electrons_per_atom": 0.5, "centre_eV": -6.65, "lower_mark_eV": -7.7, "upper_mark_eV": -2.9}, "Ga 4p": {"electrons_per_atom": 0.7, "centre_eV": -4.47, "lower_mark_eV": -5.8, "upper_mark_eV": -2.1}, "O 2p": {"electrons_per_atom": 4.9, "centre_eV": -2.75, "lower_mark_eV": -5.5, "upper_mark_eV": -1.2}}, "shares_within_0.3_eV_of_the_valence_band_top_percent": {"O 2p": 72, "Ni 3d": 21, "La 5d": 1, "Ga 4p": 1, "the rest": 4}, "shares_within_0.3_eV_of_the_conduction_band_bottom_percent": {"O 2p": 55, "Ni 3d": 35, "Ga 4p": 1, "La 5d": 1, "Ga 4s": 1, "La 4f": 1, "the rest": 5}, "shares_of_the_highest_filled_state_percent": {"O 2p": 74, "Ni 3d": 21, "La 5d": 2, "the rest": 3}, "shares_of_the_lowest_empty_state_percent": {"O 2p": 55, "Ni 3d": 34, "Ga 4s": 3, "La 4f": 1, "La 5d": 1, "the rest": 6}, "other_spins_edge_below_the_valence_band_top_eV": 0.82, "other_spins_edge_above_the_conduction_band_bottom_eV": 1.55, "top_and_bottom_have_opposite_spins": false}, "ground_state": {"method": "r²SCAN+U", "program": "our DFT code", "energy_above_hull_meV_per_atom": 27, "magnetic_order": "ferromagnetic"}, "notes_on_the_results": {"notes": ["The remaining notes are on the crystal's structure and ground state.", "The gap depends on the magnetic order: on the k-points of the final runs in r²SCAN+U, an order with opposed spins at +10.4 meV per Ni has a gap about 0.4 eV wider than the given order's.", "The electrons with a U may settle in several states, and this is the lowest that a search found in this cell."]}, "run_times": {"this_property": ["Our DFT code, r²SCAN+U single point with density of states (20 atoms, 144 k-points, 700-point k-mesh for the density of states, spin-polarised): 1.7 min on 16 vCPUs (AMD EPYC)."]}}